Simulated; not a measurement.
{"formula": "Li2CO3", "space_group": "C2/c", "property": "the electronic and static permittivities, Born charges and optical vibrations at Γ", "method": {"name": "the dielectric response, starting from the crystal as relaxed in revPBE", "program": "our DFT code", "run_in": "revPBE", "as_run": ["Our DFT code calculated the response to a field and the vibrations at Γ by perturbation theory in revPBE, for the relaxed crystal."], "by_quantity": ["birefringence: revPBE, of the electrons alone, at long wavelengths; in size", "refractive index: revPBE, of the electrons alone, at long wavelengths"], "in_general": "Perturbation theory gives the electronic permittivity and, except in most magnets, the Born charges. Where it can't take the ground state's functional, another stands in. Harmonic vibrations give the ions' part. Against measurements, r²SCAN's electronic permittivity was typically 5% off (HSE06's 2%), at worst 31% high or 66% low, and the top frequency 3%. Across 120 crystals, r²SCAN's static permittivity was typically 4% off below 20, and 21% above. Our DFT code gives the electrons' response and force constants. A repeat uses VASP. Our own scripts take slopes where runs give only forces or Berry phases, impose symmetry and sum rules, find the modes, and apply Gonze and Lee's formulas."}, "notes": ["Our DFT code calculated the response to a field and the vibrations at Γ by perturbation theory in revPBE, for the relaxed crystal."], "structure": {"cell": {"a": 8.441, "b": 5.062, "c": 6.561, "beta": 114.14}, "sites": [["Li", "8f", 0.1999, 0.0484, 0.3413], ["C", "4e", 0, 0.5638, 0.25], ["O", "4e", 0, 0.818, 0.25], ["O", "8f", 0.1468, 0.4348, 0.3158]], "relaxed_in": "revPBE", "starting_structure": "a measured one from the Crystallography Open Database"}, "values": {"electronic_permittivity": 2.31, "static_permittivity": 5.8, "refractive_index": 1.519, "birefringence": 0.16, "lowest_optical_vibration_at_Γ_in_cm⁻¹": 94, "highest_vibration_at_Γ_without_the_longitudinal_shift_in_cm⁻¹": 1423, "highest_vibration_at_Γ_with_the_longitudinal_shift_in_cm⁻¹": 1547}, "notes_on_the_results": {"notes": ["Electronic permittivity ε∞, with the ions held: 2.46 along b, and from 2.00 to 2.47 in the plane of a and c, with a mean of 2.31. Well below the gap and above the vibrations, the mean gives a refractive index of 1.519, and the birefringence is 0.160.", "Born charges in e, as means over directions: Li +1.07, C +1.98 (principal values +0.31, +2.76 and +2.89), O1 −1.35 (principal values −2.27, −1.13 and −0.64), O2 −1.39 (principal values −2.34, −1.02 and −0.82).", "Static permittivity, with the ions free and the cell held: 5.29 along b, and from 5.48 to 6.50 in the plane of a and c, with a mean of 5.76. Of the 3.45 that the ions add to the mean, 0.87 comes from the vibration at 293 cm⁻¹ (kinetic energy 64% Li and 32% O), 0.45 from that at 144 cm⁻¹ (87% O and 12% Li) and 0.42 from that at 367 cm⁻¹ (91% Li). The polar vibrations' mean frequency, weighted by what each adds and taken over inverse squares, is 275 cm⁻¹.", "Optical vibrations at Γ, without the longitudinal shift, run from 94 to 1423 cm⁻¹, and number 33. The lowest one's kinetic energy is 77% O and 14% C, and the highest one's 73% C and 27% O. With the field that a long polar wave brings, the highest frequency in any direction is 1547 cm⁻¹."]}, "run_times": {"this_calculation": ["Our DFT code, revPBE DFPT Γ-point phonons, permittivity and Born charges with their ground state (12 atoms, 75 k-points): 36 s on 16 vCPUs (Intel Xeon)."]}}